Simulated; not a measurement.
{"material": "amorphous SiO₂/largely crystalline HfO₂ with an oxide layer of 75% W and 25% Yb", "family": "dipole layers between amorphous silica and largely crystalline hafnia", "design": {"dopant": "W", "codopant": "Yb", "share": 25}, "added_cations_1e14_per_cm2": {"W": 5.44, "Yb": 1.81}, "method": "Learned potentials made this structure. NEP89 quenched the two films, and PET-MAD relaxed them, and then, with every mass set to 25 u, melted the middle of the stack at 5000 K, held it at 3200 K for 4.5 ps, cooled it to 1400 K in 9 ps and then to 100 K, and relaxed it. r²SCAN in VASP at 420 eV (PAW, Γ point, dipole correction) then relaxed it for up to 12 steps, towards 0.12 eV/Å. Atoms tagged 0 stayed where the potentials put them, and those tagged 2 moved as one body. A threshold shift is the vacuum step of a blank, which is the same stack with a layer of HfO₂, less this stack's. The learned potential is poor for open 4f shells, so it melted Lu in place of Yb, and only the DFT relaxation tells the two apart. There Yb is trivalent, with its 4f electrons held in the core, so their levels are left out of the gap. Our DFT code has no PAW file of Eu, Gd or Yb with 4f in the core, so VASP calculated these cells. The undoped ones are our DFT code's.", "check_against_measurements": "This method missed its check: for six elements, differences between mean shifts were 0.32 V off, where 0.25 was allowed and predicting no change gives 0.44. That supports a large change's direction, and not its size. The other quantities are unchecked. No measured shift was compared for W. No measured shift was compared for Yb.", "limits": "There is no silicon channel, gate metal or fixed charge, and the layer was put at the interface by hand. The potentials have no explicit long-range electrostatics. PET-MAD's energies favour large dipoles more than r²SCAN's do, so it probably exaggerates differences between layers. The slab's free faces can set its gap. The melt's height is fixed by an assumed volume for each oxide, which the added thickness mostly repeats.", "note": "This is one small glass. Its step scatters from glass to glass by 0.6 to 1.2 V, depending on the layer, so only the mean of many is a prediction. A state's shares are of its weight inside VASP's PAW spheres, and another division would give other shares.", "zero_of_the_shifts": "The blank only adds HfO₂ to HfO₂, which should shift nothing, yet its vacuum step lies 0.26 ± 0.05 V from that of the stack with no layer, for an unknown cause. So the zero of these shifts is unsure by about that much, and those from the blank were mostly more negative than the measured ones. This layer's mean shift is negative from the blank and positive from the stack with no layer, so the calculation doesn't show which way it moves a threshold.", "threshold_shift_of_all_cells_V": {"mean": -0.183, "standard_error": 0.09, "cells": 126, "mean_from_the_stack_with_no_layer": 0.083}, "r2SCAN": {"vacuum_step_hafnia_less_silica_eV": -0.97, "slab_gap_eV": 2.59, "highest_filled_state_shares": {"Si": 0.0, "O": 0.84, "Hf": 0.16, "W": 0.0, "Yb": 0.0}, "lowest_empty_state_shares": {"Si": 0.0, "O": 0.22, "Hf": 0.08, "W": 0.69, "Yb": 0.02}, "threshold_shift_V": -1.335, "largest_force_left_eV_per_angstrom": 0.529, "dopants": {"W": {"effective_coordination_number": 4.82, "oxygen_bond_angstrom": 1.858, "share_of_its_oxygens_on_Si": 0.24, "share_of_its_oxygens_on_Hf": 0.72}, "Yb": {"effective_coordination_number": 4.3, "oxygen_bond_angstrom": 2.172, "share_of_its_oxygens_on_Si": 0.6, "share_of_its_oxygens_on_Hf": 0.6}}, "Si_O_Si_bridges": 40, "oxygens_on_one_Si": 16, "O_O_bonds": 0}, "structure_from_the_learned_potentials": {"cell_angstrom": [10.5, 10.5, 30.0], "elements": "Si O Si Si Si O O Si O O Si O O O O O Si O Si O O O O Si O Si Si O O O O Si O O O Si Si Si O O O Si Si Si Si O Si O O O O O O Si O O Si O O O O O O O O O Si O O Si O O Hf Hf O O O O Hf O Hf O O O O O O O Hf O O O O Hf Hf O O O Hf Hf O O Hf Hf O O O Hf O O O O O O O Hf Hf O Hf O O O O O O O O Hf O Hf O Hf Hf O O Hf O Hf O Hf O Hf Hf O O O O O O O O O O O O W W O O O O O W Yb O O Yb W W O O O W", "tags": "00010100000110000111010101100011010000111011011010101100001101001110101121222121112211121121222212212221221122112221221111221112121121122122111111111111111111111111111111111", "positions_angstrom": [[4.517, 4.554, 6.026], [3.075, 4.313, 6.72], [4.161, 9.939, 6.043], [5.851, 10.48, 10.617], [8.043, 7.101, 6.109], [4.499, 0.649, 10.008], [4.951, 3.144, 5.37], [3.866, 0.668, 8.524], [1.1, 3.578, 8.386], [8.564, 9.489, 8.475], [5.426, 1.963, 6.387], [9.999, 0.46, 10.32], [3.729, 2.049, 13.561], [9.339, 2.092, 8.114], [1.422, 2.11, 6.279], [8.844, 5.83, 5.512], [1.598, 0.598, 6.86], [2.48, 4.192, 13.304], [1.466, 5.452, 13.007], [5.781, 0.38, 12.244], [9.036, 8.365, 6.171], [2.379, 9.335, 11.799], [6.899, 2.22, 6.952], [8.988, 8.645, 14.583], [2.257, 0.732, 8.338], [5.656, 7.399, 10.805], [8.671, 10.163, 9.962], [7.51, 6.721, 7.607], [4.508, 1.939, 7.741], [8.569, 0.456, 6.218], [9.08, 7.693, 13.257], [8.47, 7.531, 11.758], [5.689, 4.797, 7.133], [2.051, 6.741, 12.293], [2.621, 10.382, 5.824], [6.006, 6.187, 7.905], [9.541, 4.578, 6.228], [8.461, 1.982, 6.733], [8.265, 4.568, 12.368], [5.68, 6.354, 9.522], [7.278, 0.551, 10.131], [9.264, 9.726, 7.008], [3.004, 8.041, 12.484], [6.471, 8.787, 16.02], [1.624, 3.633, 6.833], [9.557, 3.706, 10.249], [7.875, 3.803, 13.727], [5.227, 0.574, 5.572], [5.8, 8.922, 10.261], [0.638, 4.596, 5.969], [9.298, 6.403, 10.913], [5.017, 7.252, 7.185], [8.611, 2.389, 13.833], [2.328, 2.646, 12.834], [9.304, 4.631, 7.862], [4.519, 5.859, 5.035], [5.155, 7.275, 5.558], [0.322, 10.137, 7.052], [9.829, 10.022, 14.417], [2.333, 2.201, 11.312], [6.736, 7.377, 5.174], [5.921, 1.22, 15.051], [4.384, 8.617, 5.137], [4.37, 9.854, 7.683], [6.914, 7.077, 11.77], [8.585, 8.947, 11.032], [9.479, 4.861, 11.372], [8.979, 3.137, 5.711], [7.857, 4.755, 14.994], [10.008, 3.449, 8.747], [0.392, 4.705, 12.097], [6.378, 7.238, 16.553], [3.64, 2.808, 23.444], [1.934, 6.451, 20.756], [8.883, 1.398, 22.959], [3.642, 1.436, 24.919], [1.893, 3.926, 23.142], [8.532, 1.255, 16.329], [0.141, 2.812, 23.44], [6.714, 1.656, 18.148], [6.813, 8.454, 19.16], [1.898, 2.222, 19.086], [5.389, 1.398, 22.958], [3.638, 6.696, 24.89], [2.878, 0.371, 15.462], [0.142, 0.014, 20.966], [7.811, 10.173, 19.756], [1.895, 9.183, 23.13], [5.646, 5.93, 20.919], [3.507, 7.879, 20.874], [7.141, 4.257, 24.963], [10.353, 2.609, 21.255], [3.637, 4.254, 24.965], [0.144, 8.066, 23.411], [5.389, 5.404, 24.528], [8.889, 3.923, 23.148], [1.612, 7.859, 19.045], [3.646, 9.492, 24.949], [8.893, 0.142, 24.536], [8.901, 0.845, 21.013], [5.388, 3.924, 23.153], [0.143, 4.256, 24.957], [7.143, 8.063, 23.415], [10.102, 1.511, 14.866], [0.14, 6.696, 24.882], [5.386, 6.651, 22.936], [7.536, 5.198, 21.012], [8.95, 6.784, 20.793], [5.398, 9.181, 23.134], [1.893, 6.656, 22.932], [1.407, 8.544, 16.254], [3.784, 5.326, 21.207], [7.138, 1.438, 24.92], [0.145, 9.494, 24.949], [0.142, 1.437, 24.91], [2.366, 1.64, 17.228], [3.645, 8.064, 23.412], [7.138, 6.696, 24.891], [3.248, 3.805, 19.796], [3.717, 8.064, 17.429], [7.108, 9.575, 17.345], [6.283, 3.321, 13.286], [8.885, 6.653, 22.933], [7.147, 9.493, 24.954], [0.208, 7.57, 21.334], [2.725, 10.32, 20.331], [5.034, 9.383, 19.295], [1.892, 5.404, 24.521], [8.683, 7.492, 18.773], [7.138, 2.81, 23.446], [0.619, 1.345, 16.543], [4.384, 6.18, 17.2], [8.89, 5.404, 24.523], [9.854, 5.347, 19.929], [7.064, 7.803, 21.134], [5.396, 0.142, 24.538], [1.896, 1.4, 22.957], [0.032, 7.948, 17.618], [8.893, 9.181, 23.131], [1.896, 0.142, 24.535], [0.166, 5.834, 17.173], [1.575, 1.418, 20.89], [8.761, 3.735, 20.153], [9.776, 9.844, 17.875], [7.811, 4.108, 18.338], [5.746, 6.711, 19.08], [0.084, 3.666, 15.356], [0.855, 5.933, 14.416], [9.259, 7.735, 15.946], [1.572, 4.616, 20.355], [5.788, 4.586, 16.894], [5.512, 3.993, 19.806], [4.262, 2.65, 18.03], [2.821, 10.19, 17.809], [7.395, 9.034, 14.733], [5.488, 1.714, 13.497], [8.42, 0.538, 17.921], [3.342, 5.5, 18.62], [9.153, 1.786, 19.082], [2.27, 3.576, 16.614], [2.916, 5.873, 15.898], [4.371, 7.462, 11.789], [1.221, 4.927, 15.979], [1.169, 0.474, 11.496], [1.096, 1.713, 13.421], [3.138, 8.382, 14.129], [7.984, 5.737, 16.766], [3.092, 9.162, 15.852], [3.266, 9.008, 19.304], [3.351, 2.52, 21.326], [5.0, 9.314, 15.697], [7.581, 2.497, 21.224], [5.978, 3.296, 18.202]]}, "structure_after_r2SCAN": {"cell_angstrom": [10.5, 10.5, 30.0], "elements": "Si O Si Si Si O O Si O O Si O O O O O Si O Si O O O O Si O Si Si O O O O Si O O O Si Si Si O O O Si Si Si Si O Si O O O O O O Si O O Si O O O O O O O O O Si O O Si O O Hf Hf O O O O Hf O Hf O O O O O O O Hf O O O O Hf Hf O O O Hf Hf O O Hf Hf O O O Hf O O O O O O O Hf Hf O Hf O O O O O O O O Hf O Hf O Hf Hf O O Hf O Hf O Hf O Hf Hf O O O O O O O O O O O O W W O O O O O W Yb O O Yb W W O O O W", "tags": "00010100000110000111010101100011010000111011011010101100001101001110101121222121112211121121222212212221221122112221221111221112121121122122111111111111111111111111111111111", "positions_angstrom": [[4.517, 4.554, 6.026], [3.075, 4.313, 6.72], [4.161, 9.939, 6.043], [5.758, 10.28, 10.692], [8.043, 7.101, 6.109], [4.506, 0.544, 9.995], [4.951, 3.144, 5.37], [3.866, 0.668, 8.524], [1.1, 3.578, 8.386], [8.564, 9.489, 8.475], [5.426, 1.963, 6.387], [9.956, 0.226, 10.414], [3.589, 1.742, 13.799], [9.339, 2.092, 8.114], [1.422, 2.11, 6.279], [8.844, 5.83, 5.512], [1.598, 0.598, 6.86], [2.353, 3.817, 13.219], [1.322, 5.087, 13.128], [5.626, 0.146, 12.318], [9.036, 8.365, 6.171], [2.351, 8.916, 11.809], [6.899, 2.22, 6.952], [8.983, 8.123, 14.55], [2.257, 0.732, 8.338], [5.564, 7.165, 10.851], [8.627, 9.951, 10.029], [7.51, 6.721, 7.607], [4.508, 1.939, 7.741], [8.569, 0.456, 6.218], [9.107, 7.261, 13.169], [8.398, 7.224, 11.716], [5.689, 4.797, 7.133], [1.859, 6.334, 12.284], [2.621, 10.382, 5.824], [6.006, 6.187, 7.905], [9.541, 4.578, 6.228], [8.461, 1.982, 6.733], [8.032, 4.098, 12.346], [5.675, 6.233, 9.506], [7.224, 0.291, 10.272], [9.264, 9.726, 7.008], [2.893, 7.57, 12.466], [6.454, 8.082, 15.975], [1.624, 3.633, 6.833], [9.599, 3.502, 10.267], [7.843, 3.346, 13.773], [5.227, 0.574, 5.572], [5.606, 8.722, 10.397], [0.638, 4.596, 5.969], [9.099, 6.022, 10.877], [5.017, 7.252, 7.185], [8.56, 1.913, 13.821], [2.286, 2.256, 12.848], [9.304, 4.631, 7.862], [4.519, 5.859, 5.035], [5.155, 7.275, 5.558], [0.322, 10.137, 7.052], [9.78, 9.519, 14.361], [2.483, 1.842, 11.334], [6.736, 7.377, 5.174], [5.817, 0.72, 15.211], [4.384, 8.617, 5.137], [4.37, 9.854, 7.683], [6.819, 6.877, 11.822], [8.557, 8.612, 10.94], [9.299, 4.532, 11.462], [8.979, 3.137, 5.711], [8.006, 4.257, 15.058], [10.008, 3.449, 8.747], [0.079, 4.413, 12.397], [6.345, 6.529, 16.471], [3.58, 1.92, 23.373], [1.929, 5.628, 20.683], [8.823, 0.509, 22.887], [3.582, 0.548, 24.847], [1.833, 3.038, 23.07], [8.538, 0.628, 16.301], [0.081, 1.923, 23.368], [6.617, 0.838, 18.15], [6.803, 7.688, 19.144], [1.883, 1.312, 19.084], [5.328, 0.509, 22.887], [3.578, 5.807, 24.818], [2.898, -0.248, 15.456], [0.093, -0.856, 20.866], [7.792, 9.369, 19.71], [1.835, 8.294, 23.059], [5.524, 5.116, 20.84], [3.556, 6.991, 20.778], [7.08, 3.368, 24.891], [10.305, 1.741, 21.216], [3.577, 3.365, 24.893], [0.083, 7.178, 23.339], [5.328, 4.516, 24.456], [8.829, 3.035, 23.076], [1.586, 7.121, 19.0], [3.586, 8.604, 24.877], [8.833, -0.747, 24.464], [8.879, 0.007, 20.956], [5.328, 3.036, 23.081], [0.082, 3.368, 24.886], [7.083, 7.174, 23.343], [10.077, 0.966, 14.76], [0.08, 5.808, 24.811], [5.326, 5.763, 22.865], [7.412, 4.378, 20.972], [8.876, 5.931, 20.736], [5.338, 8.292, 23.062], [1.832, 5.767, 22.86], [1.4, 7.893, 16.253], [3.695, 4.447, 21.19], [7.078, 0.55, 24.848], [0.084, 8.605, 24.877], [0.082, 0.549, 24.838], [2.315, 0.934, 17.195], [3.584, 7.175, 23.34], [7.078, 5.808, 24.819], [3.135, 2.991, 19.712], [3.674, 7.298, 17.358], [7.113, 8.827, 17.312], [6.194, 2.919, 13.525], [8.824, 5.764, 22.861], [7.087, 8.605, 24.882], [0.15, 6.671, 21.258], [2.752, 9.468, 20.385], [5.021, 8.565, 19.212], [1.832, 4.516, 24.449], [8.644, 6.714, 18.703], [7.078, 1.922, 23.374], [0.613, 0.723, 16.384], [4.415, 5.448, 17.241], [8.83, 4.516, 24.452], [9.722, 4.489, 19.856], [7.009, 6.99, 21.079], [5.335, -0.746, 24.466], [1.836, 0.511, 22.885], [-0.02, 7.305, 17.557], [8.833, 8.293, 23.06], [1.836, -0.746, 24.463], [0.0, 5.2, 17.18], [1.535, 0.53, 20.856], [8.66, 2.891, 20.185], [9.766, 9.182, 17.843], [7.729, 3.273, 18.347], [5.824, 5.882, 18.973], [0.235, 3.07, 15.186], [0.936, 5.537, 14.613], [9.295, 7.232, 15.892], [1.477, 3.832, 20.215], [5.809, 3.87, 16.867], [5.401, 3.167, 19.755], [4.185, 1.926, 17.827], [2.806, 9.478, 17.805], [7.368, 8.421, 14.7], [5.347, 1.338, 13.698], [8.347, -0.175, 17.854], [3.365, 4.844, 18.704], [9.075, 1.034, 19.073], [1.909, 2.978, 17.144], [3.004, 4.933, 15.934], [4.242, 6.994, 11.75], [1.189, 4.299, 16.09], [1.28, 0.118, 11.329], [1.054, 1.242, 13.29], [3.096, 7.792, 14.107], [7.92, 5.036, 16.944], [3.084, 8.518, 15.848], [3.234, 8.212, 19.25], [3.257, 1.725, 21.249], [4.99, 8.671, 15.709], [7.493, 1.631, 21.206], [5.919, 2.51, 18.15]]}, "run_times": ["melt and quench of 2 cells with the learned potential PET-MAD, 64 runs (173 atoms): 2,274 to 6,916 s each on 4 vCPUs (AMD EPYC, Intel Xeon).", "r²SCAN relaxation in VASP, 128 runs (173 atoms): 1,358 to 14,206 s each on 16 vCPUs (AMD EPYC, Intel Xeon).", "HSE06 single point in VASP, 4 runs (173 atoms): 2,264 to 3,886 s each on 16 vCPUs (AMD EPYC, Intel Xeon)."]}